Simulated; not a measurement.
{"formula": "YNi5Si3", "space_group": "Pnma", "property": "orbital make-up of the electronic states", "method": {"name": "r²SCAN, with Löwdin's projections of the states", "program": "our DFT code", "known_error": "In our tests on 61 crystals, our DFT code and VASP agreed within 0.05 eV on a centre and 1 point on a share nine times in ten, but another choice of orbitals often changes a share by 10 to 60% of itself, and typically moves a centre by 0.1 eV, or by 0.3 for an early metal's d and 0.7 for a metal's p."}, "notes": ["Our DFT code projects the states on free atoms' orbitals, made orthogonal by Löwdin's method, and our own script averages over energy, so counts and shares are approximate.", "A shell's centre is the mean energy of the middle 80% of its filled states, over all its element's atoms, and its marks are the means around their 10% and 90% points. Its count includes its share of the bonds, so a formally empty shell has one too.", "Energies are from the Fermi level, and states are counted down to −12 eV, or −17 for Y 4d and Si 3p. A shell may have gaps between its marks, so its centre is a mean and needn't be a level. Weight in a distant band can pull a mark far out, and the centre too.", "Densities of states are of both spins, and are converged to about 5%, except beside narrow peaks and in dips. Those at the Fermi level are averaged over about 0.1 eV, so beside a steep edge they take in its tail.", "The rest of the states lies in shells that aren't named, such as most elements' outer s, or in no orbital, as between the atoms. Most metals' empty p shells aren't projected on, so their neighbours' counts and shares take in part of that weight.", "The d shell of Y is wide enough to take in part of the neighbours' states, so its weight in the filled states and at the Fermi level can be too high."], "values": {"filled_shells": {"Y 4d": {"electrons_per_atom": 2.4, "centre_eV": -3.11, "lower_mark_eV": -8.0, "upper_mark_eV": -0.5}, "Ni 3d": {"electrons_per_atom": 8.9, "centre_eV": -2.38, "lower_mark_eV": -4.2, "upper_mark_eV": -1.1}, "Si 3p": {"electrons_per_atom": 3.1, "centre_eV": -4.16, "lower_mark_eV": -6.7, "upper_mark_eV": -1.2}}, "states_at_the_fermi_level_per_eV_per_atom": 0.44, "mean_states_per_eV_per_atom_in_ranges_from_the_fermi_level": {"−1.5 to 0 eV": 0.79, "−0.3 to 0 eV": 0.48, "0 to 0.3 eV": 0.47, "0 to 1.5 eV": 0.38}, "shares_at_the_fermi_level_percent": {"Ni 3d": 56, "Si 3p": 22, "Y 4d": 13, "the rest": 9}, "states_at_the_fermi_level_per_eV_per_atom_of_its_element": {"Y 4d": 0.53, "Ni 3d": 0.45, "Si 3p": 0.29}}, "structure": {"cell": {"a": 18.58, "b": 3.766, "c": 6.578}, "sites": [["Y", "4c", 0.1437, 0.25, 0.1231], ["Ni", "4c", 0.0155, 0.25, 0.3858], ["Ni", "4c", 0.1152, 0.25, 0.6446], ["Ni", "4c", 0.2932, 0.25, 0.9311], ["Ni", "4c", 0.3007, 0.25, 0.3143], ["Ni", "4c", 0.4945, 0.25, 0.6348], ["Si", "4c", 0.2372, 0.25, 0.6218], ["Si", "4c", 0.414, 0.25, 0.9217], ["Si", "4c", 0.4264, 0.25, 0.3432]], "relaxed_in": "r²SCAN", "starting_structure": "a calculated one from the Materials Project"}, "ground_state": {"method": "r²SCAN", "program": "our DFT code", "energy_above_hull_meV_per_atom": 0, "magnetic_order": "none"}, "notes_on_the_results": {"notes": ["Within 1.5 eV of the Fermi level the density of states, per eV and atom and averaged over about 0.1 eV, is highest (2.01) at the lower end of that range. Within 1.5 eV of the Fermi level it is lowest (0.22) at the upper end of that range."]}, "run_times": {"this_property": ["Our DFT code, r²SCAN single point with density of states (36 atoms, 180 k-points, 680-point k-mesh for the density of states): 8.3 min on 16 vCPUs (AMD EPYC)."]}}